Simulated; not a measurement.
{"formula": "Ga2Te2Se", "space_group": "Cc", "property": "surface energy and band edges", "of": {"face": "(2 0 1)", "terminations": ["Se, with Ga (out of GaTe) at 0.76 Å and Te at 1.35 Å beneath it as cut", "Te (out of GaTe), with Ga at 0.59 Å, Te at 1.06 Å, GaTe at 1.67 Å and Ga at 2.30 Å beneath it as cut"]}, "method": {"name": "r²SCAN+rVV10 on a slab, with HSE06 for the band edges that are marked so", "program": "dft", "known_error": "We haven't tested such a face's values against measurement."}, "notes": ["The cut isn't flat, but goes round some atoms.", "The cut breaks 4.6 Ga–Te (2.64 to 2.66 Å) bonds per nm², for the two new faces together.", "The slab's two sides differ, so its energy and stress are their means, and any pair of numbers is in the order of the terminations.", "The slab is bare and stoichiometric. A learned potential (PET-OMat) chose its cut and starting positions, from which r²SCAN+rVV10 relaxed it, with its middle held. A reconstruction may have been missed.", "The remaining notes are on the crystal's structure and ground state.", "The gap in r²SCAN+rVV10 is typically 20 to 30% too narrow, by our tests.", "With spin–orbit coupling a gap in r²SCAN+rVV10 is usually too narrow, so it needn't be nearer the real one than the gap without."], "caution": "Some of these results are doubtful; see the notes after them.", "values": {"mean_surface_energy_J_per_m2": 0.44, "ionisation_energy_eV": null, "electron_affinity_eV": null, "mean_tensile_surface_stress_averaged_over_directions_N_per_m": -0.1, "outer_atoms_move_out_from_slab_middle_A": [{"Se": -0.16}, {"Te": 0.04}]}, "structure": {"cell": {"a": 12.297, "b": 7.06, "c": 7.907, "beta": 120.76}, "sites": [["Ga", "4a", 0, 0.057, 0], ["Ga", "4a", 0.1551, 0.3948, 0.4973], ["Te", "4a", 0.0133, 0.4159, 0.1093], ["Te", "4a", 0.3562, 0.3877, 0.1137], ["Se", "4a", 0.1992, 0.0888, 0.6331]], "relaxed_in": "r²SCAN+rVV10", "starting_structure": "a calculated one from the Open Quantum Materials Database", "slab": {"atoms": 50, "thickness_A": 17.1, "surface_cell": {"a": 7.06, "b": 12.75, "gamma": 106.1}}}, "ground_state": {"method": "r²SCAN+rVV10", "program": "dft", "energy_above_hull_meV_per_atom": 15, "magnetic_order": "none"}, "notes_on_the_results": {"notes": ["Once relaxed, the slab seems to have an electric field inside, which tilts its levels from one face to the other. So its levels are unreliable, and aren't given as values.", "Relaxing forms new Ga–Se bonds of 2.54 Å.", "It moves Ga atoms by up to 1.3 Å, so the values are of a face that has rearranged, and may no longer end as it was cut.", "The surface stress isn't converged with thickness: a thinner slab gives -0.3 N/m.", "The values leave out spin–orbit coupling, which takes the crystal's gap from 1.47 to 1.29 eV, and can move both band edges."]}, "run_times": {"this_property": ["The learned potential PET-OMat, first guess at the structure, which DFT may not use (10 atoms): 9 s on 4 vCPUs (AMD EPYC).", "The learned potential PET-OMat, screening and relaxations of candidate slabs, 3 runs (at most 128 atoms): from 58 s (1 face) to 5.4 min (14 faces) on 16 vCPUs, summing to 7.5 min.", "r²SCAN+rVV10 single point, 31 runs: from 12 s (20 atoms, 30 k-points) to 7.1 min (100 atoms, 20 k-points, cell with vacuum) on 16 vCPUs, summing to 48 min.", "r²SCAN+rVV10 single point, 4 runs (10 atoms): from 10 s (48 k-points) to 48 s (120 k-points) on 4 vCPUs (AMD EPYC), summing to 79 s.", "r²SCAN+rVV10 relaxation in a fixed cell, 10 runs (cell with vacuum): from 29 s (30 atoms, 6 k-points, 6 steps) to 3.1 min (40 atoms, 30 k-points, 6 steps) on 16 vCPUs, summing to 18 min.", "r²SCAN+rVV10 single point with band energies, 3 runs (cell with vacuum): from 87 s (50 atoms, 12 k-points, bands at 17 k-points) to 4.0 min (80 atoms, 6 k-points, bands at 17 k-points) on 16 vCPUs, summing to 9.3 min.", "r²SCAN+rVV10 single point with band energies, 2 runs (10 atoms, bands at 1 k-point): 6 s (3×3×3 k-mesh) and 9 s (60 k-points) on 4 vCPUs (AMD EPYC).", "HSE06 single point with band energies (10 atoms, 60 k-points, bands at 3 k-points): 33 s on 16 vCPUs (AMD EPYC).", "HSE06 single point, 4 runs (cell with vacuum): from 2.0 min (30 atoms, 6 k-points) to 2.8 min (30 atoms, 9 k-points) on 16 vCPUs (AMD EPYC), summing to 9.1 min.", "Together these used 25 vCPU-hours.", "These runs were for 6 cuts of its faces together."]}}